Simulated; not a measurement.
{"material": "amorphous SiO₂/largely crystalline HfO₂ with an oxide layer of 50% Ga and 50% Nb", "family": "dipole layers between amorphous silica and largely crystalline hafnia", "design": {"dopant": "Ga", "codopant": "Nb", "share": 50}, "added_cations_1e14_per_cm2": {"Ga": 3.63, "Nb": 3.63}, "method": "Learned potentials made this structure. NEP89 quenched the two films, and PET-MAD relaxed them, and then, with every mass set to 25 u, melted the middle of the stack at 5000 K, held it at 3200 K for 4.5 ps, cooled it to 1400 K in 9 ps and then to 100 K, and relaxed it. r²SCAN at 500 eV (PAW, Γ point, dipole correction) then relaxed it for up to 12 steps, towards 0.12 eV/Å. Atoms tagged 0 stayed where the potentials put them, and those tagged 2 moved as one body. The undoped stacks' and crystalline oxides' values were calculated beforehand in the DFT code, with the same PAW files. A threshold shift is the vacuum step of a blank, which is the same stack with a layer of HfO₂, less this stack's.", "check_against_measurements": "This method missed its check: for six elements, differences between mean shifts were 0.32 V off, where 0.25 was allowed and predicting no change gives 0.44. That supports a large change's direction, and not its size. The other quantities are unchecked. No measured shift was compared for Ga. No measured shift was compared for Nb.", "limits": "There is no silicon channel, gate metal or fixed charge, and the layer was put at the interface by hand. The potentials have no explicit long-range electrostatics. PET-MAD's energies favour large dipoles more than r²SCAN's do, so it probably exaggerates differences between layers. The slab's free faces can set its gap. The melt's height is fixed by an assumed volume for each oxide, which the added thickness mostly repeats.", "note": "This is one small glass. Its step scatters from glass to glass by 0.6 to 1.2 V, depending on the layer, so only the mean of many is a prediction. A state's shares are as the DFT code divides it among the atoms, and another division would give other shares.", "zero_of_the_shifts": "The blank only adds HfO₂ to HfO₂, which should shift nothing, yet its vacuum step lies 0.26 ± 0.05 V from that of the stack with no layer, for an unknown cause. So the zero of these shifts is unsure by about that much, and those from the blank were mostly more negative than the measured ones. This layer's mean shift is negative from the blank and positive from the stack with no layer, so the calculation doesn't show which way it moves a threshold.", "threshold_shift_of_all_cells_V": {"mean": -0.053, "standard_error": 0.07, "cells": 127, "mean_from_the_stack_with_no_layer": 0.209}, "r2SCAN": {"vacuum_step_hafnia_less_silica_eV": -2.501, "slab_gap_eV": 3.742, "highest_filled_state_shares": {"O": 0.94, "Si": 0.01, "Hf": 0.01, "Nb": 0.02, "Ga": 0.02}, "lowest_empty_state_shares": {"O": 0.34, "Si": 0.0, "Hf": 0.12, "Nb": 0.53, "Ga": 0.0}, "threshold_shift_V": 0.557, "largest_force_left_eV_per_angstrom": 0.087, "dopants": {"Ga": {"effective_coordination_number": 3.98, "oxygen_bond_angstrom": 1.853, "share_of_its_oxygens_on_Si": 0.33, "share_of_its_oxygens_on_Hf": 0.4}, "Nb": {"effective_coordination_number": 4.72, "oxygen_bond_angstrom": 1.911, "share_of_its_oxygens_on_Si": 0.15, "share_of_its_oxygens_on_Hf": 0.6}}, "Si_O_Si_bridges": 43, "oxygens_on_one_Si": 10, "O_O_bonds": 0}, "structure_from_the_learned_potentials": {"cell_angstrom": [10.5, 10.5, 29.0], "elements": "O O O O O Si Si O Si Si Si Si O O O O O O Si O O O Si O Si Si O Si Si O O O O O O Si O O O O Si O O O O Si Si Si O O O Si Si Si O O O O O O O Si O O O Si O O Si Si O O Hf Hf O Hf Hf O Hf O O O O O Hf O O O O Hf O O Hf Hf Hf Hf Hf O Hf O O Hf Hf O O O O O O O O Hf O O Hf O Hf O O O O O Hf O O Hf O O O O O Hf O O O O Hf O Hf O O O Hf O O Nb O O O Nb Ga O Ga O O Ga O O Nb O O Nb O O Ga O O O", "tags": "111000101010110100111100010011000101110011101011010100111101110001110000212121122211121111122121111122212111222222222221211111122122211121121222111111111111111111111111", "positions_angstrom": [[7.875, 0.369, 10.121], [1.609, 8.082, 10.0], [6.75, 4.576, 11.605], [3.056, 2.138, 5.186], [9.836, 2.84, 7.479], [6.588, 8.017, 8.435], [0.85, 8.65, 13.727], [6.633, 6.939, 7.231], [2.996, 8.279, 9.284], [5.746, 5.693, 6.743], [5.838, 3.281, 11.304], [9.728, 3.36, 5.924], [10.367, 6.372, 10.708], [1.836, 9.944, 13.554], [7.892, 8.933, 8.281], [3.095, 1.532, 14.433], [4.562, 0.267, 6.353], [6.863, 2.815, 7.419], [5.211, 7.456, 11.011], [1.441, 1.778, 12.145], [7.657, 1.338, 14.775], [6.391, 7.361, 9.899], [1.737, 2.535, 6.02], [1.404, 1.349, 7.096], [3.181, 6.99, 6.599], [0.749, 5.195, 10.01], [0.522, 5.616, 8.428], [4.098, 9.515, 7.22], [0.198, 7.957, 10.735], [2.476, 7.152, 17.081], [2.936, 9.624, 8.371], [5.341, 8.984, 8.109], [10.031, 4.957, 6.049], [9.74, 9.02, 10.011], [1.696, 6.51, 6.198], [1.735, 1.083, 13.638], [4.091, 8.482, 10.481], [2.343, 5.061, 10.355], [3.284, 7.019, 8.233], [5.412, 4.876, 8.105], [4.587, 1.013, 14.954], [0.563, 1.529, 9.61], [4.272, 3.578, 11.796], [1.871, 3.975, 6.788], [2.425, 5.209, 12.929], [6.883, 3.196, 5.824], [0.298, 2.255, 11.053], [1.771, 5.664, 14.35], [3.531, 8.483, 6.097], [7.139, 1.632, 17.803], [0.426, 2.668, 5.064], [3.36, 4.937, 11.632], [5.512, 3.273, 8.219], [0.095, 1.511, 8.051], [0.186, 3.817, 10.629], [10.076, 9.074, 14.61], [7.048, 4.285, 15.519], [7.275, 6.773, 18.384], [6.562, 4.777, 5.694], [8.192, 10.361, 12.69], [0.264, 5.035, 14.52], [8.775, 9.96, 9.122], [9.449, 0.382, 7.953], [4.343, 6.039, 6.019], [8.344, 2.953, 5.216], [7.965, 1.058, 11.601], [5.628, 2.868, 9.744], [4.458, 6.075, 11.288], [0.892, 5.282, 6.889], [4.426, 1.811, 5.977], [4.299, 2.592, 7.4], [5.72, 2.302, 5.129], [7.347, 1.863, 23.506], [0.368, 3.076, 19.746], [2.094, 0.72, 23.926], [0.348, 8.26, 19.889], [3.846, 1.87, 23.506], [5.715, 7.026, 20.227], [8.965, 0.223, 18.396], [2.091, 5.973, 23.934], [0.343, 3.123, 21.927], [9.094, 8.413, 23.875], [4.29, 8.135, 14.917], [5.153, 0.152, 13.709], [3.726, 2.75, 19.768], [5.598, 0.719, 23.929], [2.727, 5.04, 15.545], [3.519, 3.778, 18.062], [2.096, 4.248, 20.221], [7.294, 2.825, 19.779], [1.892, 1.737, 20.054], [0.341, 5.648, 22.119], [3.841, 7.123, 23.503], [1.871, 0.325, 18.517], [9.094, 9.781, 22.397], [2.295, 5.388, 18.177], [7.333, 8.255, 19.825], [5.569, 4.223, 20.219], [8.977, 5.494, 18.523], [9.274, 7.033, 19.755], [9.091, 5.971, 23.936], [0.343, 1.866, 23.506], [5.595, 9.784, 22.401], [5.582, 9.535, 20.218], [5.593, 5.975, 23.933], [1.804, 6.98, 19.606], [9.076, 1.785, 19.695], [2.194, 9.484, 20.169], [7.346, 0.398, 22.108], [5.593, 3.161, 23.881], [9.095, 3.158, 23.889], [2.093, 9.787, 22.397], [2.09, 8.414, 23.869], [0.343, 8.374, 21.916], [7.344, 7.12, 23.506], [0.343, 0.401, 22.111], [9.093, 4.53, 22.414], [7.353, 3.121, 21.927], [5.59, 8.416, 23.875], [3.92, 6.082, 19.144], [3.844, 8.375, 21.917], [2.187, 10.0, 16.645], [4.771, 4.49, 15.511], [9.193, 6.136, 16.6], [5.634, 1.705, 19.871], [5.542, 0.222, 18.349], [0.188, 9.586, 18.415], [7.348, 8.37, 21.919], [3.843, 5.647, 22.12], [5.219, 5.709, 17.0], [3.847, 0.401, 22.113], [5.594, 4.535, 22.411], [2.096, 3.161, 23.881], [4.354, 8.836, 18.15], [9.107, 4.265, 20.258], [9.273, 0.332, 16.43], [0.342, 7.122, 23.503], [0.362, 4.623, 18.308], [3.809, 7.941, 19.903], [9.092, 0.714, 23.927], [8.994, 9.549, 20.292], [7.346, 5.647, 22.119], [2.091, 4.534, 22.41], [3.846, 3.123, 21.924], [4.825, 0.058, 16.299], [8.932, 5.04, 15.177], [9.18, 3.25, 16.166], [5.974, 7.749, 12.446], [6.647, 1.973, 11.883], [5.777, 5.624, 18.771], [10.356, 1.853, 16.147], [0.537, 1.785, 17.899], [5.609, 8.914, 13.916], [8.157, 6.014, 13.8], [9.335, 1.922, 11.646], [7.272, 2.527, 16.088], [7.307, 4.28, 18.375], [3.714, 1.084, 18.484], [8.464, 10.164, 14.584], [5.134, 5.435, 13.932], [1.61, 7.322, 14.346], [3.399, 8.618, 16.455], [0.287, 8.324, 12.271], [7.172, 8.927, 14.915], [6.577, 5.8, 12.929], [0.465, 1.55, 14.511], [5.241, 2.458, 15.458], [7.326, 9.565, 18.268]]}, "structure_after_r2SCAN": {"cell_angstrom": [10.5, 10.5, 29.0], "elements": "O O O O O Si Si O Si Si Si Si O O O O O O Si O O O Si O Si Si O Si Si O O O O O O Si O O O O Si O O O O Si Si Si O O O Si Si Si O O O O O O O Si O O O Si O O Si Si O O Hf Hf O Hf Hf O Hf O O O O O Hf O O O O Hf O O Hf Hf Hf Hf Hf O Hf O O Hf Hf O O O O O O O O Hf O O Hf O Hf O O O O O Hf O O Hf O O O O O Hf O O O O Hf O Hf O O O Hf O O Nb O O O Nb Ga O Ga O O Ga O O Nb O O Nb O O Ga O O O", "tags": "111000101010110100111100010011000101110011101011010100111101110001110000212121122211121111122121111122212111222222222221211111122122211121121222111111111111111111111111", "positions_angstrom": [[7.82, 0.403, 10.082], [1.57, 8.068, 9.983], [6.661, 4.596, 11.658], [3.056, 2.138, 5.186], [9.836, 2.84, 7.479], [6.588, 8.017, 8.435], [0.722, 8.762, 13.701], [6.633, 6.939, 7.231], [2.955, 8.279, 9.268], [5.746, 5.693, 6.743], [5.762, 3.307, 11.308], [9.728, 3.36, 5.924], [10.301, 6.412, 10.7], [1.719, 10.05, 13.553], [7.892, 8.933, 8.281], [2.98, 1.684, 14.345], [4.562, 0.267, 6.353], [6.863, 2.815, 7.419], [5.151, 7.502, 10.989], [1.385, 1.849, 12.086], [7.466, 1.435, 14.701], [6.35, 7.374, 9.903], [1.737, 2.535, 6.02], [1.404, 1.349, 7.096], [3.181, 6.99, 6.599], [0.69, 5.234, 10.011], [0.522, 5.616, 8.428], [4.098, 9.515, 7.22], [0.152, 7.992, 10.713], [2.341, 7.491, 16.987], [2.936, 9.624, 8.371], [5.341, 8.984, 8.109], [10.031, 4.957, 6.049], [9.721, 9.079, 10.004], [1.696, 6.51, 6.198], [1.629, 1.189, 13.578], [4.031, 8.513, 10.471], [2.272, 5.1, 10.402], [3.284, 7.019, 8.233], [5.412, 4.876, 8.105], [4.478, 1.196, 14.83], [0.542, 1.558, 9.605], [4.199, 3.616, 11.812], [1.871, 3.975, 6.788], [2.372, 5.275, 12.968], [6.883, 3.196, 5.824], [0.229, 2.303, 11.015], [1.648, 5.803, 14.328], [3.531, 8.483, 6.097], [6.992, 1.927, 17.697], [0.426, 2.668, 5.064], [3.3, 4.984, 11.661], [5.512, 3.273, 8.219], [0.095, 1.511, 8.051], [0.096, 3.859, 10.604], [9.942, 9.18, 14.577], [6.874, 4.488, 15.443], [7.099, 7.099, 18.272], [6.562, 4.777, 5.694], [8.098, 10.407, 12.655], [0.14, 5.175, 14.439], [8.745, 9.988, 9.108], [9.449, 0.382, 7.953], [4.343, 6.039, 6.019], [8.344, 2.953, 5.216], [7.9, 1.098, 11.554], [5.571, 2.896, 9.753], [4.41, 6.112, 11.289], [0.892, 5.282, 6.889], [4.426, 1.811, 5.977], [4.299, 2.592, 7.4], [5.72, 2.302, 5.129], [7.17, 2.221, 23.366], [0.208, 3.425, 19.598], [1.917, 1.078, 23.785], [0.189, 8.594, 19.753], [3.669, 2.228, 23.365], [5.52, 7.37, 20.097], [8.784, 0.549, 18.294], [1.914, 6.331, 23.793], [0.166, 3.481, 21.787], [8.917, 8.771, 23.734], [4.114, 8.378, 14.809], [5.041, 0.308, 13.605], [3.578, 3.079, 19.636], [5.422, 1.077, 23.788], [2.542, 5.252, 15.614], [3.477, 4.109, 17.925], [1.946, 4.582, 20.061], [7.134, 3.168, 19.646], [1.729, 2.082, 19.921], [0.164, 6.006, 21.978], [3.665, 7.481, 23.363], [1.712, 0.663, 18.387], [8.918, 10.139, 22.256], [2.157, 5.692, 17.986], [7.153, 8.583, 19.69], [5.405, 4.563, 20.103], [8.799, 5.837, 18.387], [9.11, 7.392, 19.597], [8.915, 6.329, 23.796], [0.166, 2.224, 23.366], [5.418, 10.142, 22.26], [5.423, 9.896, 20.097], [5.417, 6.333, 23.792], [1.619, 7.309, 19.453], [8.922, 2.139, 19.566], [2.028, 9.824, 20.044], [7.169, 0.756, 21.968], [5.416, 3.519, 23.74], [8.918, 3.516, 23.748], [1.916, 10.145, 22.257], [1.914, 8.772, 23.729], [0.166, 8.732, 21.776], [7.168, 7.478, 23.365], [0.166, 0.759, 21.97], [8.916, 4.888, 22.273], [7.176, 3.479, 21.787], [5.413, 8.774, 23.735], [3.735, 6.393, 19.032], [3.668, 8.733, 21.777], [2.034, 10.31, 16.544], [4.635, 4.675, 15.511], [9.023, 6.381, 16.454], [5.475, 2.05, 19.748], [5.375, 0.534, 18.246], [0.028, 9.944, 18.317], [7.172, 8.728, 21.778], [3.666, 6.005, 21.98], [5.081, 6.054, 16.871], [3.67, 0.759, 21.972], [5.417, 4.893, 22.27], [1.919, 3.519, 23.74], [4.217, 9.131, 18.052], [8.934, 4.618, 20.122], [9.14, 0.547, 16.332], [0.165, 7.48, 23.362], [0.205, 4.962, 18.172], [3.606, 8.253, 19.769], [8.916, 1.072, 23.786], [8.809, 9.901, 20.158], [7.169, 6.005, 21.979], [1.914, 4.892, 22.269], [3.669, 3.481, 21.783], [4.679, 0.266, 16.195], [8.802, 5.231, 15.064], [9.015, 3.434, 15.989], [5.876, 7.838, 12.428], [6.591, 2.003, 11.862], [5.588, 5.956, 18.648], [10.213, 2.06, 16.012], [0.385, 2.116, 17.762], [5.493, 9.066, 13.833], [8.006, 6.168, 13.699], [9.275, 1.949, 11.617], [7.126, 2.716, 15.928], [7.135, 4.611, 18.248], [3.561, 1.422, 18.347], [8.323, 10.274, 14.549], [4.939, 5.583, 13.908], [1.492, 7.447, 14.306], [3.272, 8.944, 16.343], [0.211, 8.403, 12.241], [7.024, 9.041, 14.879], [6.4, 5.88, 12.902], [0.35, 1.688, 14.414], [5.107, 2.641, 15.351], [7.158, 9.876, 18.138]]}, "run_times": ["melt and quench of 2 cells with the learned potential PET-MAD, 64 runs (168 atoms): 3,096 to 5,842 s each on 4 vCPUs (AMD EPYC, Intel Xeon).", "r²SCAN relaxation, 127 runs (168 atoms): 116 to 860 s each on 16 vCPUs (AMD EPYC, Intel Xeon).", "HSE06 single point, 4 runs (168 atoms): 423 to 811 s each on 16 vCPUs (AMD EPYC, Intel Xeon)."]}